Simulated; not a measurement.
{"formula": "Ta2GaSb3", "space_group": "P-4m2", "property": "Bader charges", "method": {"name": "r²SCAN, with Bader's analysis of the density", "program": "our DFT code", "known_error": "In our tests on over 100 crystals, our DFT code's and VASP's mean charges of an element differed by 0.01 e in the median, and by about 0.3 e at most, in perchlorates, where our DFT code's match a calculation with all the electrons."}, "notes": ["Sites are numbered by element in the order of the structure's list, and are given only where an element's atoms differ by 0.05 e or more.", "A Bader charge is not an oxidation state: in a salt it's usually smaller, and in an alloy it also counts how the atoms share the space.", "Our own script averages the atoms' charges, and gives any maximum of the density on a bond between two like atoms of a non-metal or metalloid to those atoms.", "Electrons between the atoms, as in an electride, count as an atom's unless the density has a maximum there.", "The values leave out spin–orbit coupling."], "values": {"mean_charges_e": {"Ta": 0.96, "Ga": -0.17, "Sb": -0.59}, "charges_of_unlike_sites_e": {"Sb1": -0.55, "Sb2": -0.6}, "mean_basin_volumes_Å3": {"Ta": 16.4, "Ga": 16.1, "Sb": 24.4}}, "structure": {"cell": {"a": 3.84, "c": 8.289}, "sites": [["Ta", "2g", 0, 0.5, 0.2553], ["Ga", "1a", 0, 0, 0], ["Sb", "1b", 0.5, 0.5, 0], ["Sb", "2g", 0, 0.5, 0.6122]], "relaxed_in": "r²SCAN", "starting_structure": "a calculated one from the Alexandria database"}, "ground_state": {"method": "r²SCAN", "program": "our DFT code", "energy_above_hull_meV_per_atom": 91, "magnetic_order": "none"}, "run_times": {"this_property": ["Our DFT code, r²SCAN single point with Bader charges (6 atoms, 726 k-points): 31 s on 4 vCPUs (Intel Xeon)."]}}